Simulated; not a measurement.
{"formula": "SrMn3(PO4)3", "space_group": "Imma", "property": "magnetic ground state among collinear orders", "method": {"name": "r²SCAN+U (U = 1.7 eV on Mn)", "program": "dft", "known_error": "On oxides and halides with a U in our tests, it told rightly whether a magnet has a net moment or is an antiferromagnet in 158 of 184, missed measured ordered moments by 0.3 μB on average, and gave an order to 10 of 11 that really have none. Its competing phases and elements may have used one too. Put on one zero, their energies agreed within 0.13 meV per atom in nine of ten, but about one magnetic run in fifty ended in another state."}, "notes": ["The moments are spins alone, and a site's is that within a sphere whose radius is about 0.4 of its atom's shortest bond.", "A label such as Mn1 counts that element's sites, in the structure's order.", "In our tests on oxides of divalent Mn or Ni, the gap in r²SCAN with a U was mostly too narrow, by up to 1.8 eV."], "caution": "Some of these results are doubtful; see the notes after them.", "values": {"magnetic_order": "antiferromagnetic", "kind_of_order_is_decided_in_this_method": true, "net_moment_μB_per_formula_unit": 0.0, "site_moments_μB": {"Mn1": [3.49, -3.49], "Mn2": [4.23, -4.23]}, "list_of_orders": [{"order": "the ground state's order (spins opposed in all of the Mn2–Mn2 pairs at 3.28 Å, none of the Mn1–Mn2 pairs at 3.57 Å and none of the Mn2–Mn2 pairs at 4.95 Å)", "energy_meV_per_magnetic_atom": -1.4}, {"order": "parallel spins", "energy_meV_per_magnetic_atom": 0}, {"order": "spins opposed in half of the Mn2–Mn2 pairs at 3.28 Å, 1/4 of the Mn1–Mn2 pairs at 3.57 Å and half of the Mn2–Mn2 pairs at 4.95 Å", "energy_meV_per_magnetic_atom": 2.6}]}, "structure": {"cell": {"a": 10.303, "b": 13.914, "c": 6.633}, "sites": [["Sr", "4e", 0, 0.25, 0.3948], ["Mn", "4a", 0, 0, 0], ["Mn", "8g", 0.25, 0.6323, 0.25], ["P", "4e", 0, 0.25, 0.9087], ["P", "8g", 0.25, 0.0734, 0.25], ["O", "8h", 0, 0.1604, 0.0411], ["O", "8i", 0.1173, 0.25, 0.7614], ["O", "16j", 0.1387, -0.0006, 0.1983], ["O", "16j", 0.2053, 0.1338, 0.4279]], "relaxed_in": "r²SCAN+U (U = 1.7 eV on Mn)", "starting_structure": "a measured one from the Crystallography Open Database"}, "ground_state": {"method": "r²SCAN+U", "program": "dft", "energy_above_hull_meV_per_atom": 0}, "notes_on_the_results": {"notes": ["By their coarse meshes of k-points, the list's energies can be several meV off.", "Spins are opposed in all of the Mn2–Mn2 pairs at 3.28 Å and in none of the Mn1–Mn2 pairs at 3.57 Å. The spins form (010) layers 1.8 to 3.3 Å apart, three up and three down.", "This is the lowest state found from 19 collinear starts. The list's distances and energies, per Mn, are from rougher runs with fewer k-points, on the structure relaxed from parallel spins. With the full k-points, and relaxed only where that promised a gain, this state lies 1.4 meV per Mn below parallel spins. Relaxing this order promised next to no gain, so its structure is the one to which the parallel start relaxed. The list leaves out further states, from +2.8 up.", "The electrons with a U may settle in several states, and this is the lowest that a search found in this cell."]}}